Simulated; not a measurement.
{"material": "amorphous Ge₂₃Se₄₂Te₃₅", "nominal_atomic_percent": {"Ge": 23.0, "Se": 42.0, "Te": 35.0}, "how_its_cells_were_made": "A learned potential (a NEP) cooled 6 melts of about 100 atoms (starting temperature 1200 K) at 0.7 K/ps, under 0.3 GPa, and another, PET-MAD, annealed them. VASP, in r²SCAN+rVV10 without spin, then relaxed each glass's atoms and volume at 0 K. The melts were cooled under a load, which was chosen to bring six trial glasses near their measured densities. So fast a quench leaves more disorder than a real glass has, and the composition may really crystallise or unmix.", "cell": "Number 2 of 6. One cell's values scatter about the glass's.", "atoms_in_the_cell": {"Ge": 23, "Se": 42, "Te": 35}, "structure": {"method": "A learned potential's quench, last relaxed in r²SCAN+rVV10 by our DFT code.", "cubic_cell_side_angstrom": 15.027, "positions_angstrom": {"Ge": [[9.26, 0.83, 0.71], [13.0, 12.14, 8.55], [7.09, 6.82, 2.97], [11.44, 2.22, 7.31], [2.6, 13.95, 0.85], [0.01, 7.02, 3.32], [4.04, 0.21, 7.73], [8.38, 3.98, 2.58], [1.7, 4.32, 4.61], [5.43, 12.24, 6.69], [11.15, 8.76, 14.23], [13.41, 7.59, 11.4], [11.35, 10.58, 5.68], [0.23, 12.8, 11.37], [6.03, 0.64, 14.45], [15.0, 6.46, 12.98], [10.88, 1.69, 3.7], [5.38, 9.86, 3.99], [13.23, 0.44, 10.13], [8.39, 10.88, 5.42], [2.4, 0.61, 4.28], [6.14, 8.75, 11.18], [13.17, 4.39, 5.01]], "Se": [[6.37, 7.91, 4.99], [3.01, 2.58, 14.89], [2.16, 14.65, 6.41], [9.04, 7.75, 13.7], [0.04, 3.25, 5.91], [14.61, 11.06, 9.91], [11.64, 13.8, 9.62], [12.83, 1.5, 12.2], [3.43, 2.77, 4.21], [0.89, 5.0, 2.48], [9.7, 8.93, 5.22], [4.25, 14.1, 14.03], [6.02, 1.13, 6.87], [10.91, 14.93, 2.13], [11.77, 0.61, 5.61], [3.83, 10.93, 5.45], [9.38, 6.09, 3.03], [1.11, 7.69, 14.7], [6.11, 4.64, 2.76], [14.07, 4.42, 13.86], [8.67, 2.34, 4.26], [3.06, 1.75, 9.25], [4.5, 13.09, 8.69], [12.23, 9.48, 12.19], [14.03, 13.12, 6.67], [7.09, 10.71, 7.4], [13.36, 6.76, 4.97], [9.85, 14.88, 13.66], [10.05, 12.56, 5.47], [0.47, 14.75, 10.02], [9.26, 3.21, 0.49], [1.71, 8.32, 4.31], [4.42, 9.18, 1.94], [7.1, 11.46, 3.51], [9.39, 1.7, 8.39], [11.73, 10.22, 7.99], [2.51, 12.36, 11.82], [12.22, 5.66, 10.6], [0.02, 11.14, 5.91], [7.15, 0.07, 1.43], [11.32, 4.44, 6.51], [13.45, 2.21, 8.56]], "Te": [[7.71, 0.44, 12.42], [6.2, 6.21, 11.88], [2.56, 9.81, 11.94], [8.52, 9.04, 10.14], [2.13, 1.2, 12.92], [13.76, 13.49, 13.35], [4.11, 14.25, 2.92], [14.47, 5.35, 9.07], [11.13, 10.5, 1.03], [4.83, 3.38, 10.08], [3.98, 6.3, 13.45], [0.09, 2.95, 11.93], [14.8, 8.07, 9.25], [5.71, 10.48, 13.14], [5.37, 3.12, 14.08], [4.77, 5.23, 8.03], [0.04, 0.08, 3.44], [12.41, 3.51, 2.7], [2.55, 6.47, 5.91], [9.24, 3.41, 10.25], [0.55, 0.61, 0.81], [12.2, 6.45, 15.02], [10.3, 5.66, 12.91], [1.98, 5.53, 11.5], [8.61, 11.71, 10.77], [3.99, 9.09, 9.71], [8.34, 11.27, 13.46], [6.63, 8.36, 0.91], [1.99, 11.44, 0.59], [14.22, 11.55, 0.2], [13.37, 10.58, 4.03], [14.2, 8.43, 1.26], [7.2, 4.76, 6.84], [8.86, 5.75, 8.77], [6.58, 14.17, 5.3]]}}, "density": {"method": "The volume that VASP's r²SCAN+rVV10 gave after the learned potential's quench.", "known_error": "It was about 4% under the measured density in 32 chalcogenide glasses and films.", "g_per_cm3": 4.63}, "thermal_conductivity": {"method": "Calculated by the harmonic theory of Allen and Feldman, in r²SCAN+rVV10 without spin, by our plane-wave PAW DFT code. That relaxed the cell's atoms again at its volume, to 0.003 eV/Å, and found its force constants by perturbation theory, at 300 eV and Γ. They were interpolated to 4×4×4 wavevectors, with the long-ranged forces of the Born charges. A mode's diffusivity sums its couplings to the others by the heat flux, and we gave that sum's delta function a Gaussian's standard deviation of 0.33 meV, which is four spacings of the lower half of the modes. The modes have Bose–Einstein statistics, and the structure is frozen at every temperature. Anharmonicity, the long free paths of sound waves, any electrons' heat and a film's interfaces are left out.", "known_error": "It usually reads low, and it failed its check on changes. For about 35 chalcogenide glasses and films at room temperature, it gave a median of about 0.75 of the measured value, and 0.6 to 1.15 for eight in ten. Most bulk selenides read about 0.7, as did Ge₂Sb₂Te₅, the best-measured film, while one laboratory's films and two Te-rich glasses mostly read high. It followed the changes among bulk Ge–Ga–Se glasses, but among like tellurides it did worse than assuming none. Other temperatures are unchecked, and many such glasses soften or crystallise below 600 K.", "at_300_k_w_per_m_k": 0.11, "along_x_y_and_z_at_300_k_w_per_m_k": [0.11, 0.119, 0.1], "by_temperature_w_per_m_k": {"100 K": 0.102, "150 K": 0.106, "200 K": 0.108, "250 K": 0.109, "300 K": 0.11, "400 K": 0.11, "500 K": 0.111, "600 K": 0.111}}, "dielectric_response": {"method": "Perturbation theory in r²SCAN+rVV10 by our DFT code, on one shifted k-point, with the ions' part from the harmonic modes at Γ. One soft mode can dominate that part in a cell.", "known_error": "These weren't checked against measurements, and defect levels in a quenched cell's gap can inflate them. In 99 chalcogenide cells the electronic constant was a median 6% above that of a method in VASP, and the static one 9%.", "electronic_dielectric_constant": 8.57, "static_dielectric_constant": 12.8, "mean_born_charges_e": {"Ge": 2.29, "Se": -1.19, "Te": -0.08}}, "run_times": ["r²SCAN+rVV10 relaxation, perturbation theory with a field and Allen–Feldman sums in our DFT code (100 atoms): 2,850 s on 16 vCPUs (AMD EPYC)."]}